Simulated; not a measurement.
{"formula": "Eu8In3", "space_group": "P-1", "property": "surface energy and work function", "of": {"face": "(0 1 0)", "terminations": ["In, with 2 Eu at 0.38 Å beneath it as cut", "Eu, with Eu2In at 0.85 Å beneath it as cut"]}, "method": {"name": "r²SCAN on a slab", "program": "dft", "known_error": "In our r²SCAN tests on four faces of Fe and Ni, work functions were 0.25 to 1.0 eV too low, and Fe's mean surface energy matched measurement; other magnets' are untested."}, "notes": ["The slab was started in the crystal's magnetic order, and no other was tried at the face.", "The surface stress is rough: in our test on one face of a metal, it went from 0.8 to 1.9 N/m with the mesh and the thickness.", "The moments are sizes, for each element's outermost atoms, however deep those lie. Each is within a sphere whose radius is about 0.4 of its atom's shortest bond, so a change in that bond at the face changes the value by that alone.", "The cut breaks 17.9 Eu–Eu (3.47 to 4.30 Å) and 10.5 Eu–In (3.30 to 3.66 Å) bonds per nm², for the two new faces together.", "The slab's two sides differ, so its energy and stress are their means, and any pair of numbers is in the order of the terminations.", "The slab is bare and stoichiometric. A learned potential (PET-OMat) chose its cut and starting positions, from which r²SCAN relaxed it, with its middle held. A reconstruction may have been missed, and no other thickness was tried.", "The remaining notes are on the crystal's structure and ground state.", "r²SCAN puts Eu's filled 4f levels too high, which narrows the gap of a compound of divalent Eu or closes it, and its volume can be 5% too small.", "r²SCAN can choose the wrong magnetic order in a metal."], "caution": "Some of these results are doubtful; see the notes after them.", "structure": {"cell": {"a": 9.758, "b": 9.796, "c": 9.919, "alpha": 98.97, "beta": 100.77, "gamma": 119.85}, "sites": [["Eu", "2i", 0.0417, 0.708, 0.1517], ["Eu", "2i", 0.0277, 0.6994, 0.7964], ["Eu", "2i", 0.1681, 0.1211, 0.3885], ["Eu", "2i", 0.1998, 0.4978, 0.6136], ["Eu", "2i", 0.2677, 0.1579, 0.7976], ["Eu", "2i", 0.3839, 0.3953, 0.1458], ["Eu", "2i", 0.4242, 0.7688, 0.3932], ["Eu", "2i", 0.4673, 0.0618, 0.1717], ["In", "1a", 0, 0, 0], ["In", "1h", 0.5, 0.5, 0.5], ["In", "2i", 0.1783, 0.8403, 0.5327], ["In", "2i", 0.3243, 0.6576, 1.0012]], "relaxed_in": "r²SCAN", "starting_structure": "a calculated one from the Materials Project", "slab": {"atoms": 44, "thickness_A": 16.3, "surface_cell": {"a": 9.76, "b": 9.92, "gamma": 79.2}}}, "values": {"mean_surface_energy_J_per_m2": 0.67, "work_function_eV": [2.92, 2.59], "mean_tensile_surface_stress_averaged_over_directions_N_per_m": 0.3, "outer_atoms_move_out_from_slab_middle_A": [{"In": -0.12}, {"Eu": 0.01}], "moment_within_spheres_of_topmost_atoms_μB": [{"Eu": 7.0}, {"Eu": 6.98}], "their_moment_within_spheres_in_the_crystal_μB": [{"Eu": 6.96}, {"Eu": 6.91}]}, "ground_state": {"method": "r²SCAN", "program": "dft", "energy_above_hull_meV_per_atom": 0, "magnetic_order": "ferromagnetic", "kind_of_order_is_decided_in_this_method": false}, "notes_on_the_results": {"notes": ["Another cut of this face gives 0.68 J/m², as the mean of its two sides.", "Another cut of this face, which the learned potential puts about as low or lower, wasn't calculated to the end or failed a check.", "The remaining notes are on the crystal's structure and ground state.", "The magnetic order is undecided, since the lowest states are too close to rank with confidence."]}, "run_times": {"this_property": ["The learned potential PET-OMat, first guess at the structure, which DFT may not use (22 atoms): 12 s on 4 vCPUs (AMD EPYC).", "The learned potential PET-OMat, screening and relaxations of candidate slabs, 3 runs (at most 96 atoms): from 92 s (1 face) to 5.1 min (14 faces) on 16 vCPUs, summing to 9.1 min.", "r²SCAN relaxation in a fixed cell, 4 runs (44 atoms, 16 k-points, spin-polarised, cell with vacuum): from 14 min (5 steps) to 31 min (15 steps) on 16 vCPUs (Intel Xeon), summing to 84 min.", "r²SCAN relaxation in a fixed cell, 2 runs (88 atoms, 8 k-points, spin-polarised, cell with vacuum): 18 min (9 steps) and 41 min (12 steps) on 32 vCPUs.", "r²SCAN single point, 6 runs (spin-polarised): from 4.2 min (22 atoms, 288 k-points) to 12 min (44 atoms, 36 k-points, cell with vacuum) on 16 vCPUs (Intel Xeon), summing to 49 min.", "r²SCAN single point, 4 runs (spin-polarised, cell with vacuum): from 11 min (44 atoms, 36 k-points) to 53 min (88 atoms, 18 k-points) on 32 vCPUs (Intel Xeon), summing to 90 min.", "Together these used 117 vCPU-hours.", "These runs were for 6 cuts of its faces together."]}}